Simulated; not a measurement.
{"formula": "BaMg2P2", "space_group": "P-3m1", "property": "point defect", "of": {"defect": "Ba vacancy"}, "method": {"name": "HSE06 supercell at one k-point, with the atoms held where r²SCAN+rVV10 left them after a search in PBEsol, and corrected for its size", "program": "VASP 6.6.1, with our DFT code for the band gap and the permittivities, and pydefect 0.10.1 for the correction", "known_error": "This sort of defect wasn't checked systematically, but donors' levels deeper than 0.1 eV were 0.3 eV from measured ones on average, and anion vacancies' 0.5 eV; it binds localised holes less deeply than our study in r²SCAN, by up to 2 eV in the widest gaps."}, "notes": ["Charges from +4 to −2 were calculated, in a supercell of 50 atoms whose images lie 10.7 Å apart. There, at one mean-value k-point, away from Γ, VASP relaxed 21 defect structures with PBEsol, and then, with r²SCAN+rVV10, the best at each charge that the defect held. A relaxation stops, often at its first step in the second functional, once it is predicted to gain under 4 meV more in the first or 8 meV in the second, and that gain is counted. One that runs out of steps may have up to 50 meV left. The size correction (after Kumagai and Oba) uses a static permittivity of 13.3 to 15.6 by axis.", "At a charge of 0 or above, the vacancy's holes can bond the anions around it in many ways. So further starting structures brought those anions together, or moved one towards the empty site. The most promising new structures, if any, were also relaxed in r²SCAN+rVV10, and count where it finds them clearly lower. A still lower one isn't ruled out.", "Only the nearest neighbours are listed, so longer bonds may be left out.", "The remaining notes are on the crystal's structure and ground state.", "The gap in r²SCAN+rVV10 is typically 20 to 30% too narrow, by our tests."], "caution": "Some of these results are doubtful; see the notes after them.", "structure": {"cell": {"a": 4.354, "c": 7.581}, "sites": [["Ba", "1a", 0, 0, 0], ["Mg", "2d", "1/3", "2/3", 0.3772], ["P", "2d", "1/3", "2/3", 0.7231]], "relaxed_in": "r²SCAN+rVV10", "starting_structure": "a calculated one from the Materials Project"}, "values": {"host_band_gap_eV": 1.79, "stable_charges": null, "transition_levels": [{"charges": "+2/-1", "above_valence_band_eV": null, "below_conduction_band_eV": null}, {"charges": "-1/-2", "above_valence_band_eV": 0.44, "below_conduction_band_eV": 1.35}]}, "ground_state": {"method": "r²SCAN+rVV10", "program": "our DFT code", "energy_above_hull_meV_per_atom": 0, "magnetic_order": "none"}, "notes_on_the_results": {"notes": ["VASP then ran HSE06 on five of the defect's structures and on the perfect cell, with the atoms held. Those are the states that were stable in r²SCAN or might become so, and the hybrid hasn't tested any other charge. The valence-band top is the perfect cell's highest level, moved by r²SCAN's step from its k-point to the true top, and the gap of 1.8 eV is HSE06's by our DFT code.", "As the Fermi level rises through the gap, the defect's charge seems to go from +2 to −1, then −2. (+2/−1) isn't settled: at a charge of 0, a further hole may well be held like the one before it, but this method can't show by how much. The charge of +2 may not be stable at all, since the state at a charge of 0 may lie lower. (−1/−2) lies 0.44 eV above the valence-band top and 1.35 eV below the conduction-band bottom.", "Counting from the valence-band top, the study from r²SCAN+rVV10's energies, in the same gap, has (+2/−1) unsettled at 0.15 eV; (−1/−2) at 0.60 eV. That study's energy at a charge of −1 isn't plain r²SCAN's, whose self-interaction tends to spread a carrier. The trapped hole's energy is taken from its orbital, as calculated in the same structure without that carrier. Not all of that study's levels are settled.", "At a charge of −2, its 6 nearest P (at first 3.27 Å away) move about 0.05 Å outwards, and its 6 nearest Mg (at first 3.81 Å away) move about 0.1 Å inwards. At a charge of −1, with one unpaired electron and 75% of the atoms' spin on two P, its 6 nearest P (at first 3.27 Å away) move about 0.1 Å outwards, and its 6 nearest Mg (at first 3.81 Å away) move about 0.05 Å inwards. At a charge of +2, one P atom nearby moves 2.7 Å towards the site, and then has 2 P at 2.28 to 2.31 Å.", "With self-interaction taken out, the study in r²SCAN traps a hole 0.60 eV from the valence-band top, at a charge of −1. Methods can differ by half an eV or more on such a carrier, even on one structure.", "These further numbers aren't settled. By HSE06's own states, at +4, +2, −1 and −2, (+2/−1) lies 0.26 eV above the valence-band top."]}, "run_times": {"this_property": ["Our DFT code, r²SCAN single point, 2 runs (5 atoms): 5 s (81 k-points) and 7 s (375 k-points) on 4 vCPUs (AMD EPYC).", "Our DFT code, r²SCAN single point with band energies, 4 runs (5 atoms): from 4 s (81 k-points, bands at 12 k-points) to 7 s (81 k-points, bands at 68 k-points) on 4 vCPUs (AMD EPYC), summing to 23 s.", "Our DFT code, HSE06 single point (5 atoms, 144 k-points): 18 s on 16 vCPUs (AMD EPYC).", "Our DFT code, r²SCAN DFPT Γ-point phonons, permittivity and Born charges with their ground state (5 atoms, 144 k-points, further k-points of its own for the field's response): 20 s on 16 vCPUs (AMD EPYC).", "pydefect, finite-size charge corrections, 37 runs: 2 to 5 s each on 4 vCPUs, summing to 83 s.", "Its runs, timed or not, include those on the perfect crystal, and the semilocal search for the defect's structures."]}}